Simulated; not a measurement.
{"formula": "LiAl3", "space_group": "Pm-3m", "property": "the elastic constants, and the bulk, shear and Young's moduli", "method": {"name": "small strains, starting from the crystal as relaxed in vdW-DF2", "program": "VASP 6.6.1", "run_in": "vdW-DF2", "as_run": ["VASP strained the relaxed crystal, in vdW-DF2."], "in_general": "The cell is strained slightly along each independent direction, its atoms are relaxed, and the elastic constants are read from the stresses, in the ground state's own method and magnetic order. The moduli are Hill's means for a dense polycrystal at 0 K. They say how a perfect crystal gives at first, and nothing of when it yields or breaks. Our DFT code, VASP or ABINIT gives the forces and stresses, and our own scripts fit the constants to them. Outside our DFT code they also relax the atoms, and they correct VASP's stress for its cutoff."}, "notes": ["VASP strained the relaxed crystal, in vdW-DF2."], "values": {"bulk_modulus_in_GPa": 52, "shear_modulus_in_GPa": 35, "Young's_modulus_in_GPa": 86}, "structure": {"cell": {"a": 4.066}, "sites": [["Li", "1a", 0, 0, 0], ["Al", "3c", 0, 0.5, 0.5]], "relaxed_in": "vdW-DF2", "starting_structure": "a calculated one from the Materials Project"}, "notes_on_the_results": {"notes": ["Elastic constants in GPa (atoms relaxed under strains of about 2%): C₁₁ = 116, C₁₂ = 20.2, C₄₄ = 28.3.", "A polycrystal, by Hill's mean: bulk modulus 52.1 GPa, shear modulus 35.0 GPa, Young's modulus 85.8 GPa, Poisson's ratio 0.23."]}, "run_times": {"this_calculation": ["The learned potential PET-OMat, finite-difference Hessian to precondition DFT's relaxation, 2 runs (4 atoms): 1 s each on 4 vCPUs (AMD EPYC).", "VASP, vdW-DF2 relaxation in a fixed cell for the elastic constants, 2 runs (4 atoms, 18×18×18 k-mesh, 1 step): 41 to 62 s each on 16 vCPUs (AMD EPYC).", "Together these used 28 vCPU-minutes."]}}